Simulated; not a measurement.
{"material": "amorphous W₃₃Ni₂₅P₂₅B₁₇", "nominal_atomic_percent": {"B": 17.0, "Ni": 25.0, "P": 25.0, "W": 33.0}, "how_its_cells_were_made": "The learned potential PET-MAD-S 1.6 cooled 6 melts of about 100 atoms (starting temperature 4100 to 4500 K) at 110 to 120 K/ps, with its pressure corrected to DFT's, to 45% of their starting temperature, and then to 300 K in a few ps. VASP, in r²SCAN at one k-point, without spin, then relaxed each glass's atoms and volume at 0 K. So fast a quench leaves more disorder than a real glass has, and the composition may really crystallise or unmix.", "cell": "Number 1 of 5. One cell's values scatter about the glass's.", "atoms_in_the_cell": {"B": 17, "Ni": 25, "P": 25, "W": 33}, "structure": {"method": "A learned potential's quench, relaxed in r²SCAN by VASP.", "cubic_cell_side_angstrom": 10.773, "positions_angstrom": {"B": [[10.32, 7.0, 2.09], [0.77, 4.51, 0.87], [7.55, 2.15, 5.53], [3.01, 2.57, 0.1], [9.24, 7.96, 3.0], [3.49, 9.76, 8.99], [9.25, 3.0, 2.62], [8.33, 4.6, 2.4], [9.49, 10.7, 1.82], [8.34, 9.86, 4.87], [5.04, 9.72, 9.74], [10.56, 1.86, 10.37], [10.7, 5.31, 4.96], [7.81, 0.51, 5.8], [5.05, 8.38, 0.25], [6.51, 8.21, 1.06], [2.31, 0.17, 8.93]], "Ni": [[9.94, 8.78, 1.15], [9.99, 10.62, 10.19], [7.29, 2.91, 2.35], [4.15, 7.81, 2.17], [10.47, 5.08, 8.45], [0.03, 7.25, 4.09], [6.29, 10.44, 4.56], [5.91, 10.36, 0.64], [5.71, 2.66, 8.52], [7.92, 9.17, 10.63], [8.59, 6.2, 3.83], [10.51, 9.19, 7.58], [6.46, 3.8, 6.32], [7.94, 9.64, 6.9], [6.33, 5.13, 2.77], [10.74, 1.32, 5.1], [0.91, 3.44, 4.43], [4.95, 7.38, 6.97], [8.29, 2.17, 7.47], [2.29, 3.6, 1.69], [1.89, 5.71, 4.63], [1.6, 1.04, 10.69], [5.95, 1.27, 6.54], [5.03, 5.1, 8.39], [3.7, 3.97, 3.68]], "P": [[1.23, 2.59, 6.47], [4.66, 5.51, 10.51], [6.22, 0.67, 2.51], [6.66, 5.96, 7.18], [5.13, 3.4, 1.93], [6.2, 7.38, 2.9], [4.29, 3.57, 5.85], [3.7, 3.37, 8.95], [9.16, 0.18, 8.05], [6.88, 5.39, 4.9], [6.91, 8.68, 8.52], [9.54, 5.13, 6.55], [9.49, 8.3, 5.64], [1.68, 6.13, 8.94], [8.59, 5.65, 9.87], [4.82, 8.88, 5.27], [7.56, 2.61, 9.61], [9.76, 8.39, 9.59], [2.28, 1.98, 3.57], [0.78, 10.31, 1.27], [2.97, 5.91, 2.77], [10.01, 2.99, 8.77], [3.0, 6.75, 6.34], [1.36, 10.43, 5.38], [3.47, 9.81, 2.8]], "W": [[4.6, 6.43, 4.45], [8.71, 7.04, 7.77], [1.5, 8.13, 1.98], [6.53, 6.9, 9.99], [10.41, 9.82, 3.63], [2.52, 6.21, 0.48], [8.8, 3.75, 4.7], [3.94, 7.56, 9.28], [10.7, 6.41, 0.03], [8.54, 1.1, 3.74], [0.55, 1.07, 8.13], [5.09, 9.97, 7.5], [2.4, 4.55, 7.21], [2.42, 8.37, 4.41], [1.4, 3.63, 9.87], [1.4, 8.59, 9.56], [8.07, 1.1, 0.8], [3.79, 1.37, 1.83], [0.59, 6.86, 6.65], [7.03, 7.82, 5.3], [2.45, 9.18, 7.11], [3.74, 0.27, 4.93], [8.17, 6.68, 1.37], [9.4, 3.67, 0.39], [0.19, 1.74, 2.19], [3.22, 9.61, 0.46], [6.99, 0.32, 9.12], [4.24, 1.02, 9.81], [10.56, 4.88, 2.71], [7.72, 9.4, 2.6], [3.31, 1.56, 7.28], [6.7, 4.33, 0.27], [5.62, 2.27, 4.21]]}}, "density": {"method": "The volume that VASP's r²SCAN gave after the learned potential's quench.", "known_error": "Against 31 measured amorphous metals it was 3% high on average, and its root-mean-square error in a change was 9%.", "g_per_cm3": 11.3}, "resistivity": {"method": "Calculated by the Kubo–Greenwood formula, in r²SCAN without spin, by our plane-wave PAW DFT code, at 500 eV on a shifted 3×3×3 mesh. The formula's delta function is broadened to a half-width of 0.1 eV at 1/e of its height. The conductivity is averaged over the axes. The structure is VASP's relaxed one, with no thermal motion, so the temperature enters only by the Fermi function. Spin–orbit coupling, localisation beyond the cell, and a real sample's impurities, voids and surfaces are left out.", "known_error": "It narrowly missed our bar on 93 measured amorphous metals with under 40% of Mn, Fe and Co. It was about 10% low on average, and the root-mean-square error of the logarithm was 26% (32% among films), against 53% for one constant. By a split made afterwards, the 71 that are based on transition metals give 21% against 28%, with 83% of clearly different pairs in the right order, where our bar is 85%. All ten that measure over 300 µΩ cm came out at 0.4 to 0.7 of that. Only one of the 93 held nitrogen, and none was a boride or phosphide of an early transition metal.", "cautions": ["Some of these results are doubtful; see the notes after them."], "at_300_k_microohm_cm": 214.0, "at_other_broadenings_microohm_cm": {"0.05 eV": 232.0, "0.2 eV": 206.0, "0.4 eV": 195.0}, "notes_on_the_results": {"cautions": ["In this cell, the program found no broadening at which the conductivity is level at 300 K.", "The ten checked alloys that were calculated at over 200 µΩ cm came out at 0.5 to 1.4 of their measured values, and mostly too low."]}}, "density_of_states": {"method": "Our sums over the same levels, in r²SCAN without spin, by our plane-wave PAW DFT code, each broadened by exp(−x²/s²) with s = 0.15 eV, and counting both spins.", "known_error": "It wasn't checked against measurements. A measured Sommerfeld coefficient is larger than the bare one, by the electrons' coupling to vibrations and spins.", "at_the_fermi_level_per_ev_and_atom": 0.45}, "run_times": ["r²SCAN ground state and Kubo–Greenwood sums in our DFT code (100 atoms): 150 s on 16 vCPUs (AMD EPYC)."]}